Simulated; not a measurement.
{"material": "amorphous SiO₂/largely crystalline HfO₂ with an oxide layer of Ti, at 3.6×10¹⁴ cations/cm²", "family": "thinner and thicker dipole layers between amorphous silica and largely crystalline hafnia", "design": {"dopant": "Ti", "codopant": null, "share": 50, "cations": 4}, "added_cations_1e14_per_cm2": {"Ti": 3.63}, "method": "Learned potentials made this structure. NEP89 quenched the two films, and PET-MAD relaxed them, and then, with every mass set to 25 u, melted the middle of the stack at 5000 K, held it at 3200 K for 4.5 ps, cooled it to 1400 K in 9 ps and then to 100 K, and relaxed it. r²SCAN at 500 eV (PAW, Γ point, dipole correction) then relaxed it for up to 12 steps, towards 0.12 eV/Å. Atoms tagged 0 stayed where the potentials put them, and those tagged 2 moved as one body. The undoped stacks' and crystalline oxides' values were calculated beforehand in the DFT code, with the same PAW files. A threshold shift is the vacuum step of a blank, which is the same stack with a layer of HfO₂, less this stack's. The blank's layer has as many cations as this one. What HSE06 adds to the blank is taken from a blank with eight. No cell was tested for whether bonds still join the silica to the hafnia.", "check_against_measurements": "At this dose the method failed its check. With La, Al and Y, mean shifts from the blank were 0.165 V off, where predicting no shift gives 0.166, though the three came out in the measured order. From the stack with no layer, which wasn't the check's zero, they were 0.05 V off. The measured values were interpolated or scaled from other doses, and the other elements and quantities are unchecked at this one. Measured with Ti alone, in other stacks: about +0.25 V for 1 nm of its oxide (Maeng et al., Applied Physics Letters 96, 082905, 2010).", "limits": "There is no silicon channel, gate metal or fixed charge, and the layer was put at the interface by hand. The potentials have no explicit long-range electrostatics. PET-MAD's energies favour large dipoles more than r²SCAN's do, so it probably exaggerates differences between layers. The slab's free faces can set its gap. The melt's height is fixed by an assumed volume for each oxide, which the added thickness mostly repeats.", "note": "This is one small glass. Its step scatters from glass to glass by 0.6 to 1.2 V, depending on the layer, so only the mean of many is a prediction. A state's shares are as the DFT code divides it among the atoms, and another division would give other shares.", "zero_of_the_shifts": "The blank only adds HfO₂ to HfO₂, which should shift nothing, yet its vacuum step lies 0.21 ± 0.05 V from that of the stack with no layer, for an unknown cause. So the zero of these shifts is unsure by about that much, and those from the blank were mostly more negative than the measured ones. This layer's mean shift is negative from the blank and positive from the stack with no layer, so the calculation doesn't show which way it moves a threshold.", "threshold_shift_of_all_cells_V": {"mean": -0.083, "standard_error": 0.065, "cells": 126, "mean_from_the_stack_with_no_layer": 0.122}, "r2SCAN": {"vacuum_step_hafnia_less_silica_eV": -1.451, "slab_gap_eV": 3.117, "highest_filled_state_shares": {"Si": 0.0, "O": 0.95, "Hf": 0.05, "Ti": 0.0}, "lowest_empty_state_shares": {"Si": 0.01, "O": 0.19, "Hf": 0.02, "Ti": 0.78}, "threshold_shift_V": 0.219, "largest_force_left_eV_per_angstrom": 0.114, "dopants": {"Ti": {"effective_coordination_number": 3.99, "oxygen_bond_angstrom": 1.869, "share_of_its_oxygens_on_Si": 0.4, "share_of_its_oxygens_on_Hf": 0.6}}, "Si_O_Si_bridges": 43, "oxygens_on_one_Si": 10, "O_O_bonds": 0}, "structure_from_the_learned_potentials": {"cell_angstrom": [10.5, 10.5, 28.0], "elements": "Si Si O O Si O Si O Si Si O O O O O O Si O O Si O O Si O O O O O Si O O O O Si O O Si Si O O Si O Si Si O O Si Si O O O O O O Si O O O O O O O Si O O Si O Si Si O O Si O O O Hf Hf O Hf Hf O Hf Hf O O O O O O Hf O O O O O O O O O Hf Hf O O O Hf Hf O O O Hf O O O O Hf O Hf O O Hf Hf O Hf Hf Hf Hf O O O O O Hf O Hf O O O O O Hf O O O Hf O Ti Ti O Ti O Ti O O O O O", "tags": "101011110001111000100001101100000001100111100011101010011100011000010001112212221112122122111221222121121112122221211122121121211122221121211122111111111111", "positions_angstrom": [[0.16, 3.682, 15.568], [3.743, 7.962, 6.275], [9.43, 0.314, 12.602], [6.683, 7.696, 8.17], [9.7, 4.996, 10.905], [1.296, 7.896, 9.563], [6.169, 9.322, 12.01], [2.71, 5.623, 9.336], [7.82, 4.75, 7.328], [2.595, 2.684, 7.604], [5.491, 1.182, 6.441], [1.476, 0.034, 12.917], [2.656, 4.127, 12.512], [7.655, 8.769, 12.226], [5.978, 9.654, 10.415], [7.615, 5.301, 8.846], [2.109, 6.927, 8.584], [10.08, 1.79, 8.44], [6.331, 6.73, 10.627], [6.416, 6.373, 9.054], [4.412, 10.348, 8.403], [3.906, 3.559, 7.923], [4.159, 0.345, 6.867], [5.096, 5.288, 12.614], [1.214, 9.7, 15.483], [9.396, 4.462, 7.164], [0.478, 2.601, 12.932], [4.33, 1.032, 10.805], [6.806, 7.455, 6.558], [1.114, 6.364, 7.452], [6.284, 1.548, 8.937], [2.072, 2.208, 9.04], [2.573, 7.153, 5.422], [4.028, 4.717, 9.044], [5.128, 5.672, 8.391], [10.316, 3.697, 10.097], [10.17, 7.85, 9.651], [6.64, 1.864, 7.372], [7.368, 5.939, 6.302], [0.879, 4.658, 14.482], [9.203, 9.214, 12.342], [0.3, 5.181, 12.079], [0.375, 1.059, 12.371], [9.496, 8.738, 6.63], [3.752, 9.564, 5.975], [1.523, 3.654, 6.931], [4.7, 1.226, 12.366], [0.526, 2.3, 9.615], [4.395, 4.039, 10.447], [0.493, 5.216, 5.235], [4.893, 2.775, 12.657], [6.892, 3.44, 7.095], [8.236, 4.925, 11.654], [9.544, 8.254, 8.191], [1.056, 6.641, 5.86], [9.748, 6.332, 9.996], [9.811, 8.822, 10.887], [0.551, 1.219, 10.784], [3.296, 7.754, 7.839], [2.926, 1.389, 6.713], [8.011, 1.134, 6.975], [9.345, 8.154, 16.465], [1.109, 4.113, 12.953], [10.473, 7.84, 5.677], [5.292, 7.533, 5.942], [9.605, 1.288, 6.946], [10.063, 10.273, 6.565], [5.293, 0.408, 9.627], [0.107, 3.94, 6.227], [7.954, 8.522, 6.088], [10.096, 2.412, 5.838], [4.2, 4.093, 12.051], [3.222, 3.831, 17.417], [6.135, 9.266, 19.082], [2.029, 4.04, 20.948], [8.748, 0.539, 22.33], [7.508, 9.196, 17.043], [4.747, 7.544, 20.755], [3.502, 0.541, 22.34], [6.163, 2.29, 21.23], [0.906, 9.015, 19.079], [9.512, 0.725, 18.615], [7.585, 2.551, 16.448], [9.999, 4.043, 20.744], [0.707, 2.51, 19.117], [9.998, 0.542, 20.748], [4.798, 2.294, 22.706], [3.148, 0.848, 17.55], [4.748, 0.545, 20.752], [0.915, 5.791, 21.23], [9.07, 3.532, 15.55], [3.968, 9.179, 15.309], [8.692, 2.632, 18.352], [9.996, 7.542, 20.745], [2.028, 7.543, 20.95], [9.766, 8.414, 13.639], [10.046, 2.294, 22.704], [7.606, 9.292, 22.754], [7.605, 5.787, 22.759], [5.37, 7.533, 14.869], [6.162, 9.291, 21.232], [1.318, 7.392, 16.874], [6.103, 0.37, 12.672], [2.355, 2.291, 22.765], [5.032, 7.505, 18.633], [4.808, 0.347, 18.611], [0.701, 5.85, 19.162], [2.356, 9.292, 22.764], [0.626, 0.53, 17.572], [3.5, 7.541, 22.342], [7.277, 0.541, 20.938], [4.748, 4.048, 20.754], [2.027, 0.541, 20.952], [8.312, 0.586, 16.925], [0.915, 2.291, 21.233], [3.767, 6.272, 15.656], [5.508, 0.181, 14.914], [3.653, 9.037, 18.458], [10.047, 9.287, 22.704], [8.751, 7.537, 22.331], [4.987, 4.115, 18.473], [7.604, 2.288, 22.753], [1.806, 2.335, 17.448], [1.962, 9.469, 17.476], [0.914, 9.29, 21.233], [10.036, 7.497, 18.471], [7.278, 4.041, 20.94], [6.859, 6.562, 13.929], [3.547, 6.159, 18.311], [5.543, 2.228, 19.068], [7.274, 7.539, 20.946], [3.5, 4.041, 22.341], [10.046, 5.788, 22.701], [8.751, 4.038, 22.329], [5.961, 5.772, 19.163], [5.81, 0.126, 16.939], [4.797, 5.792, 22.716], [8.789, 9.255, 18.698], [2.354, 5.792, 22.761], [9.827, 4.353, 18.694], [8.773, 5.941, 18.335], [6.28, 3.885, 17.067], [4.799, 9.294, 22.71], [6.16, 5.789, 21.237], [0.628, 4.382, 17.009], [6.776, 5.929, 12.256], [0.271, 8.143, 15.118], [6.469, 1.864, 15.008], [2.589, 5.784, 16.869], [6.039, 7.63, 16.876], [2.498, 9.509, 14.075], [1.009, 2.314, 15.65], [1.824, 7.871, 13.979], [5.125, 8.458, 12.899], [6.776, 9.163, 15.02], [3.858, 0.593, 13.606]]}, "structure_after_r2SCAN": {"cell_angstrom": [10.5, 10.5, 28.0], "elements": "Si Si O O Si O Si O Si Si O O O O O O Si O O Si O O Si O O O O O Si O O O O Si O O Si Si O O Si O Si Si O O Si Si O O O O O O Si O O O O O O O Si O O Si O Si Si O O Si O O O Hf Hf O Hf Hf O Hf Hf O O O O O O Hf O O O O O O O O O Hf Hf O O O Hf Hf O O O Hf O O O O Hf O Hf O O Hf Hf O Hf Hf Hf Hf O O O O O Hf O Hf O O O O O Hf O O O Hf O Ti Ti O Ti O Ti O O O O O", "tags": "101011110001111000100001101100000001100111100011101010011100011000010001112212221112122122111221222121121112122221211122121121211122221121211122111111111111", "positions_angstrom": [[0.815, 3.789, 15.485], [3.743, 7.962, 6.275], [9.759, 0.297, 12.767], [6.683, 7.696, 8.17], [9.788, 5.02, 10.867], [1.328, 7.914, 9.556], [6.402, 9.445, 11.993], [2.706, 5.612, 9.338], [7.82, 4.75, 7.328], [2.595, 2.684, 7.604], [5.491, 1.182, 6.441], [1.881, 0.186, 12.824], [2.835, 4.093, 12.379], [7.878, 8.888, 12.246], [6.093, 9.674, 10.401], [7.615, 5.301, 8.846], [2.109, 6.927, 8.584], [10.08, 1.79, 8.44], [6.415, 6.757, 10.629], [6.416, 6.373, 9.054], [4.412, 10.348, 8.403], [3.906, 3.559, 7.923], [4.159, 0.345, 6.867], [5.206, 5.38, 12.62], [1.655, 9.779, 15.318], [9.396, 4.462, 7.164], [0.672, 2.665, 12.924], [4.437, 1.031, 10.855], [6.806, 7.455, 6.558], [1.114, 6.364, 7.452], [6.284, 1.548, 8.937], [2.072, 2.208, 9.04], [2.573, 7.153, 5.422], [4.028, 4.717, 9.044], [5.128, 5.672, 8.391], [10.348, 3.731, 10.024], [10.204, 7.895, 9.644], [6.64, 1.864, 7.372], [7.368, 5.939, 6.302], [1.206, 4.833, 14.323], [9.454, 9.243, 12.369], [0.47, 5.212, 11.958], [0.633, 1.109, 12.389], [9.496, 8.738, 6.63], [3.752, 9.564, 5.975], [1.523, 3.654, 6.931], [4.971, 1.331, 12.351], [0.531, 2.308, 9.606], [4.551, 4.086, 10.41], [0.493, 5.216, 5.235], [5.184, 2.882, 12.577], [6.892, 3.44, 7.095], [8.355, 4.889, 11.646], [9.544, 8.254, 8.191], [1.056, 6.641, 5.86], [9.754, 6.393, 10.017], [9.931, 8.929, 10.848], [0.56, 1.257, 10.797], [3.296, 7.754, 7.839], [2.926, 1.389, 6.713], [8.011, 1.134, 6.975], [9.947, 8.198, 16.364], [1.302, 4.173, 12.837], [10.473, 7.84, 5.677], [5.292, 7.533, 5.942], [9.605, 1.288, 6.946], [10.063, 10.273, 6.565], [5.326, 0.394, 9.624], [0.107, 3.94, 6.227], [7.954, 8.522, 6.088], [10.096, 2.412, 5.838], [4.39, 4.158, 12.009], [3.961, 3.994, 17.375], [6.922, 9.395, 18.931], [2.908, 4.18, 20.814], [9.628, 0.679, 22.196], [8.202, 9.321, 16.973], [5.626, 7.685, 20.62], [4.381, 0.681, 22.205], [7.042, 2.431, 21.095], [1.709, 9.21, 18.925], [10.348, 0.786, 18.481], [8.234, 2.558, 16.42], [10.879, 4.184, 20.609], [1.566, 2.643, 18.984], [10.878, 0.682, 20.613], [5.677, 2.435, 22.572], [3.948, 1.016, 17.386], [5.627, 0.685, 20.617], [1.795, 5.931, 21.095], [9.747, 3.522, 15.604], [4.329, 9.377, 15.438], [9.489, 2.686, 18.307], [10.876, 7.683, 20.61], [2.907, 7.683, 20.815], [10.151, 8.35, 13.541], [10.925, 2.434, 22.57], [8.485, 9.432, 22.619], [8.485, 5.927, 22.624], [5.791, 7.726, 14.892], [7.042, 9.431, 21.097], [1.956, 7.554, 16.818], [6.409, 0.523, 12.568], [3.234, 2.432, 22.631], [5.744, 7.633, 18.539], [5.544, 0.488, 18.52], [1.58, 5.949, 18.985], [3.236, 9.432, 22.63], [1.429, 0.683, 17.362], [4.38, 7.682, 22.207], [8.157, 0.681, 20.804], [5.627, 4.189, 20.62], [2.907, 0.682, 20.817], [9.094, 0.647, 16.818], [1.794, 2.431, 21.099], [4.302, 6.468, 15.778], [6.029, 0.395, 14.898], [4.402, 9.196, 18.346], [10.926, 9.428, 22.57], [9.631, 7.678, 22.196], [5.751, 4.273, 18.392], [8.484, 2.429, 22.618], [2.594, 2.476, 17.281], [2.755, 9.609, 17.232], [1.793, 9.431, 21.098], [10.839, 7.635, 18.357], [8.157, 4.182, 20.805], [7.102, 6.679, 13.817], [4.266, 6.259, 18.416], [6.335, 2.371, 18.948], [8.154, 7.679, 20.812], [4.38, 4.181, 22.206], [10.926, 5.929, 22.567], [9.63, 4.179, 22.194], [6.766, 5.926, 19.024], [6.58, 0.359, 16.874], [5.677, 5.932, 22.581], [9.562, 9.359, 18.587], [3.234, 5.932, 22.626], [10.604, 4.439, 18.592], [9.59, 6.061, 18.338], [7.008, 3.991, 16.972], [5.679, 9.434, 22.576], [7.04, 5.929, 21.103], [1.355, 4.513, 16.886], [6.914, 5.922, 12.215], [0.788, 8.19, 14.964], [7.142, 1.973, 14.89], [3.186, 5.914, 17.046], [6.69, 7.771, 16.772], [2.965, 9.645, 13.95], [1.809, 2.521, 15.468], [2.341, 7.975, 13.841], [5.334, 8.698, 12.973], [7.218, 9.34, 14.936], [4.253, 0.772, 13.696]]}, "run_times": ["melt and quench of 2 cells with the learned potential PET-MAD, 64 runs (156 atoms): 2,020 to 5,730 s each on 4 vCPUs (AMD EPYC, Intel Xeon).", "r²SCAN relaxation, 128 runs (156 atoms): 102 to 724 s each on 16 vCPUs (AMD EPYC, Intel Xeon).", "HSE06 single point, 4 runs (156 atoms): 364 to 575 s each on 16 vCPUs (AMD EPYC)."]}